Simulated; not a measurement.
{"formula": "MnIn2O4", "space_group": "Fd-3m", "property": "lattice thermal conductivity", "of": {"temperature_K": 300}, "method": {"name": "the phonons' Boltzmann equation with three-phonon, four-phonon and isotope scattering but none by spins, and wave-like tunnelling between branches, on forces from r²SCAN+U", "program": "The DFT code, phono3py 4.13 and FourPhonon 1.3, with our own scripts for the force constants", "known_error": "In our test of r²SCAN near 300 K on 44 crystals that are bonded in three dimensions, it lay typically 13% above single crystals' measured values and 50% above polycrystals', and one in ten was off by a factor of 2. None of those was a metal or a magnet, or held hydrogen."}, "notes": ["The conductivity is a mean over directions, for the perfect lattice as it is at 0 K, whether or not that survives to this temperature.", "The force constants were fitted to the forces in 44 randomly displaced supercells, with Born charges found by perturbation theory with PBEsol+U, on the crystal as relaxed in that, with a U of 3.9 eV on Mn.", "The forces are those of the antiferromagnetic state that was calculated, at 0 K. Heat that the spins carry is left out, and so is their scattering of phonons. That scattering would lower the lattice's part, above all where the spins are disordered. In our test at 300 K, MnF₂, MnO and MnTe, and NiO and Fe₂O₃ with a U, came out at 0.7 to 1.4 times their measured conductivities, but Cr₂O₃ at 3.4 times.", "The strongest bonds set the cubic forces' share, which says little of a loosely held atom.", "The carriers' medians are weighted by the heat that each mode carries, and that of the free path needn't be the product of the other two. These medians follow whichever modes still carry the heat, so more scattering can raise them.", "Branches are counted from the lowest at each wavevector.", "The phonons' mesh has 729 wavevectors, and a listed mode's share of the heat is that of all its equivalent wavevectors together. The modes nearest Γ also stand for the longer waves that the mesh misses, so their shares, and those of the lowest frequencies, depend on the mesh.", "Tunnelling between branches is in the conductivity, and is left out of the shares of the heat and of the medians.", "The crystal is taken as perfectly ordered, and any mixing of its elements on one kind of site, as in a solid solution, would usually lower the conductivity, and greatly if their masses differ widely.", "The heat capacity and the diffusivity too are the vibrations' alone.", "Wavevectors q are in the reciprocal axes of the conventional cell.", "The remaining notes are on the crystal's structure and ground state.", "In our tests on oxides of divalent Mn or Ni, the gap in r²SCAN with a U was mostly too narrow, by up to 1.8 eV.", "r²SCAN+U can choose the wrong magnetic order, or give one to a crystal that really has none."], "values": {"conductivity_W_per_m_K": 20, "isotopically_pure_conductivity_W_per_m_K": 20, "conductivity_in_100_nm_grains_W_per_m_K": 7.7, "frequency_below_which_heat_is_carried_in_100_nm_grains_cm-1": {"50%": 77, "90%": 197}, "percent_of_heat_by_the_lowest_three_branches_in_100_nm_grains": 63, "lattice_thermal_diffusivity_mm2_per_s": 7.9, "isochoric_heat_capacity_MJ_per_m3_K": 2.53, "heat_carriers": {"median_free_path_nm": 210, "median_speed_km_per_s": 2.9, "median_lifetime_ps": 53, "percent_of_heat_capacity_that_carries_half_the_heat": 0.54}, "frequency_below_which_heat_is_carried_cm-1": {"50%": 50, "90%": 122}, "percent_of_heat_by_frequency_cm-1": {"0 to 20": 10, "20 to 40": 16, "40 to 60": 33, "60 to 80": 19, "80 to 100": 8, "100 to 120": 5, "120 to 140": 3, "140 to 160": 2, "160 to 180": 1, "over 180": 4}, "percent_of_heat_by_branch": {"1": 27, "2": 33, "3": 22, "4": 2, "5": 2, "6": 5, "7 to 42": 9}, "modes_that_carry_the_most_heat": [{"branch": 3, "at": "q = (1/9, 1/9, 1/9)", "equivalent_wavevectors": 8, "frequency_cm-1": 44, "speed_km_per_s": 6.1, "lifetime_ps": 110, "percent_of_heat": 9.5}, {"branch": 2, "at": "q = (1/9, 1/9, 1/9)", "equivalent_wavevectors": 8, "frequency_cm-1": 20, "speed_km_per_s": 2.7, "lifetime_ps": 300, "percent_of_heat": 5.1}, {"branch": 1, "at": "q = (1/9, 1/9, 1/9)", "equivalent_wavevectors": 8, "frequency_cm-1": 20, "speed_km_per_s": 2.7, "lifetime_ps": 300, "percent_of_heat": 5.1}, {"branch": 3, "at": "q = (2/9, 0, 0)", "equivalent_wavevectors": 6, "frequency_cm-1": 47, "speed_km_per_s": 5.6, "lifetime_ps": 100, "percent_of_heat": 5.1}, {"branch": 1, "at": "q = (1/3, 1/9, 1/9)", "equivalent_wavevectors": 24, "frequency_cm-1": 40, "speed_km_per_s": 3.1, "lifetime_ps": 95, "percent_of_heat": 4.3}, {"branch": 2, "at": "q = (2/9, 0, 0)", "equivalent_wavevectors": 6, "frequency_cm-1": 26, "speed_km_per_s": 3.1, "lifetime_ps": 260, "percent_of_heat": 4.0}, {"branch": 1, "at": "q = (2/9, 0, 0)", "equivalent_wavevectors": 6, "frequency_cm-1": 26, "speed_km_per_s": 3.1, "lifetime_ps": 260, "percent_of_heat": 4.0}, {"branch": 2, "at": "q = (2/9, 2/9, 0)", "equivalent_wavevectors": 12, "frequency_cm-1": 38, "speed_km_per_s": 3.2, "lifetime_ps": 140, "percent_of_heat": 3.8}], "heat_capacity_weighted_anharmonic_linewidth_percent_of_frequency": 1.4, "cubic_forces_at_classical_thermal_displacements_percent_of_harmonic": 18, "four_phonon_percent_of_heat_carrying_phonons_scattering": 5, "tunnelling_percent_of_conductivity": 2}, "structure": {"origin_choice": 2, "cell": {"a": 9.049}, "sites": [["Mn", "8a", 0.125, 0.125, 0.125], ["In", "16d", 0.5, 0.5, 0.5], ["O", "32e", 0.2589, 0.2589, 0.2589]], "relaxed_in": "r²SCAN+U (U = 1.7 eV on Mn)", "starting_structure": "a calculated one from the Open Quantum Materials Database"}, "ground_state": {"method": "r²SCAN+U", "program": "dft", "energy_above_hull_meV_per_atom": 0, "magnetic_order": "antiferromagnetic"}, "notes_on_the_results": {"notes": ["The conductivity would be 5% higher without four-phonon scattering, and 1% lower in the relaxation-time approximation.", "Our own correction for the longest sound waves, which phono3py's mesh samples poorly, gives 16% of the conductivity.", "The grains' walls are taken to scatter every phonon. The conductivity in grains includes 0.34 W/(m K) of tunnelling, which was calculated again with the walls' scattering added to the modes' widths.", "By the fitted force constants, the lowest optical mode at Γ is 86 cm⁻¹, with 92% of its kinetic energy on In; and the lowest mode of the waves that double the cell, at L, is 67 cm⁻¹, moving the atoms mostly across the wavevector, with 76% of its kinetic energy on In and 15% on O. A mode can be low because its atoms are heavy, so these shares needn't show which atom is held most loosely.", "A separate calculation of its harmonic spectrum, by frozen waves, found no imaginary mode at its own wavevectors."]}, "run_times": {"this_property": ["Drawing of randomly displaced supercells: 1 s on 4 vCPUs (AMD EPYC).", "r²SCAN+U single point, 48 runs (spin-polarised): from 11 s (42 atoms, 12 k-points) to 52 s (70 atoms, 12 k-points) on 16 vCPUs, summing to 22 min.", "PBEsol+U single point, 2 runs (14 atoms, spin-polarised): 11 s (4×4×4 k-mesh) and 19 s (6×6×6 k-mesh) on 4 vCPUs (AMD EPYC).", "PBEsol+U relaxation (14 atoms, 4×4×4 k-mesh, spin-polarised, 5 steps): 19 s on 4 vCPUs (AMD EPYC).", "PBEsol+U single point with band energies, 2 runs (14 atoms, 6×6×6 k-mesh, spin-polarised): 20 s (bands at 13 k-points) and 29 s (bands at 33 k-points) on 4 vCPUs (AMD EPYC).", "PBEsol+U DFPT permittivity and Born charges with their ground state (14 atoms, 5×5×5 k-mesh, 8×8×8 k-mesh for the field's response in a reduced basis, spin-polarised): 2.0 min on 16 vCPUs (AMD EPYC).", "phono3py and FourPhonon, phonon Boltzmann transport with three-phonon scattering and randomly sampled four-phonon processes, after a fit of force constants to given forces (14 atoms, 729 three-phonon q-points): 78 s on 16 vCPUs (Intel Xeon).", "Together these used 7.0 vCPU-hours."]}}